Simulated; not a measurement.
{"formula": "Hf3ZrGe2", "space_group": "Fmm2", "property": "electric field gradients and quadrupole couplings", "method": {"name": "r²SCAN", "program": "dft", "known_error": "In our tests on 74 crystals, 83 quadrupole couplings of various elements lay typically 10% from the measured ones, and within 25% four times in five, though small ones can be far off."}, "notes": ["The gradients are for atoms at rest. Vzz is the tensor's principal value of largest size. A coupling is the size of eQVzz/h, for the isotope's tabulated quadrupole moment Q (Stone, IAEA, INDC(NDS)-0833, 2021). A site's number counts its element's sites in the structure's order.", "Spin–orbit coupling is left out, which can move the gradients at and beside Hf. In our tests it moved some heavy elements' by next to nothing, and Bi's in Bi₂Se₃ by over half."], "caution": "Some of these results are doubtful; see the notes after them.", "structure": {"cell": {"a": 5.31, "b": 9.38, "c": 9.35}, "sites": [["Hf", "4a", 0, 0, 0], ["Hf", "8c", 0, 0.1558, 0.3454], ["Zr", "4a", 0, 0, 0.6897], ["Ge", "8b", 0.25, 0.25, 0.0951]], "relaxed_in": "r²SCAN", "starting_structure": "a calculated one from the Open Quantum Materials Database"}, "values": {"sites": {"Hf1": {"Vzz_1e21_V_per_m2": -4.49, "asymmetry": 0.01, "isotope": "177Hf", "quadrupole_coupling_size_MHz": 366, "highest_NQR_line_MHz": 78.4}, "Hf2": {"Vzz_1e21_V_per_m2": -4.32, "asymmetry": 0.76, "isotope": "177Hf", "quadrupole_coupling_size_MHz": 352, "highest_NQR_line_MHz": 70.8}, "Zr": {"Vzz_1e21_V_per_m2": -1.62, "asymmetry": 0.46, "isotope": "91Zr", "quadrupole_coupling_size_MHz": 6.89, "highest_NQR_line_MHz": 1.99}, "Ge": {"Vzz_1e21_V_per_m2": 12.8, "asymmetry": 0.02, "Vzz_axis": "along a (towards a neighbouring Ge)", "isotope": "73Ge", "quadrupole_coupling_size_MHz": 60.7, "highest_NQR_line_MHz": 10.1}}}, "ground_state": {"method": "r²SCAN", "program": "dft", "energy_above_hull_meV_per_atom": 3, "magnetic_order": "none"}, "notes_on_the_results": {"notes": ["By Löwdin's projections, Ge's p orbital along the axis of Vzz holds 0.85 electrons, and the two across it 1.15 each on average. These counts move charge from anions to cations, so they compare only between sites with like neighbours, and to about 0.03 electron. In our tests such counts followed large changes of a gradient, but not always those of about 10%.", "At Hf1, Hf2 and Zr, a coarser mesh of k-points may change the gradient by up to a quarter, or by 0.04 × 10²¹ V/m² where it is small."]}, "run_times": {"this_property": ["r²SCAN single point with electric field gradients, 2 runs (6 atoms): 21 s (12×12×12 k-mesh) and 41 s (16×16×16 k-mesh) on 16 vCPUs (AMD EPYC).", "r²SCAN single point (6 atoms, 768 k-points): 52 s on 4 vCPUs (AMD EPYC).", "Together these used 20 vCPU-minutes."]}}